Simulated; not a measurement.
{"formula": "Ag3Sn2Si3P6", "space_group": "I-43m", "property": "point defect", "of": {"defect": "As on P's site"}, "method": {"name": "HSE06 supercell at one k-point, with the atoms held where r²SCAN left them after a search in PBEsol, and corrected for its size", "program": "VASP 6.6.1, with our DFT code for the band gap and the permittivities, and pydefect 0.10.1 for the correction", "known_error": "This sort of defect wasn't checked systematically, but donors' levels deeper than 0.1 eV were 0.3 eV from measured ones on average, and anion vacancies' 0.5 eV."}, "notes": ["Charges from +2 to −2 were calculated, in a supercell of 56 atoms whose images lie 10.4 Å apart. There, at one mean-value k-point, away from Γ, VASP relaxed 15 defect structures with PBEsol, and then, with r²SCAN, the best at each charge that the defect held. A relaxation stops, often at its first step in the second functional, once it is predicted to gain under 4 meV more in the first or 8 meV in the second, and that gain is counted. One that runs out of steps may have up to 50 meV left. The size correction (after Kumagai and Oba) uses a static permittivity of 19.6, from our DFT code's perturbation theory with r²SCAN. That functional gives this crystal a direct gap of only 0.40 eV, so the permittivity is a rough one, from a coarse k-mesh that avoids the points of high symmetry.", "VASP then ran HSE06 on one of the defect's structures and on the perfect cell, with the atoms held. Those are the states that were stable in r²SCAN or might become so, and the hybrid hasn't tested any other charge. The valence-band top is the perfect cell's highest level, moved by r²SCAN's step from its k-point to the true top, and the gap of 0.5 eV is HSE06's by our DFT code. These values leave out spin–orbit coupling, which hardly changes the ground state's gap.", "An electron that might trap itself beside it wasn't sought. Only the nearest neighbours are listed, so longer bonds may be left out."], "caution": "The crystal's structure or ground state is in some doubt; see the notes after the results.", "structure": {"cell": {"a": 10.407}, "sites": [["Ag", "12e", 0.1966, 0, 0], ["Sn", "8c", 0.2053, 0.2053, 0.2053], ["Si", "12d", 0.25, 0.5, 0], ["P", "24g", 0.1257, 0.1257, 0.6266]], "relaxed_in": "r²SCAN", "starting_structure": "a measured one from the Crystallography Open Database"}, "values": {"host_band_gap_eV": 0.51, "stable_charges": [0], "transition_levels": []}, "ground_state": {"method": "r²SCAN", "program": "our DFT code", "energy_above_hull_meV_per_atom": 0, "magnetic_order": "none"}, "notes_on_the_results": {"notes": ["The defect is neutral at every Fermi level, with no level found in the gap. No positive state was found to be stable in the gap. No negative state was found to be stable in the gap.", "Counting from the valence-band top, the study from r²SCAN's energies, in the same gap, has no level in the gap.", "At a charge of 0, it has 2 Si at 2.36 Å, 1 Sn at 2.68 Å and 1 Ag at 2.69 Å, where P had 2 Si at 2.26 Å, 1 Ag at 2.61 Å and 1 Sn at 2.62 Å.", "The remaining notes are on the crystal's structure and ground state.", "In r²SCAN, a gap as narrow as this crystal's is often half the real one, or less."]}, "run_times": {"this_property": ["Our DFT code, r²SCAN single point (28 atoms, 3×3×3 k-mesh): 10 s on 4 vCPUs (Intel Xeon 6975P-C).", "Our DFT code, HSE06 single point with band energies (28 atoms, 3×3×3 k-mesh, bands at 2 k-points): 2.4 min on 16 vCPUs (AMD EPYC).", "Our DFT code, r²SCAN single point with band energies (28 atoms, 32 k-points, bands at 4 k-points): 20 s on 4 vCPUs (AMD EPYC 9R45).", "Our DFT code, r²SCAN DFPT permittivity and Born charges with their ground state (28 atoms, 3×3×3 k-mesh): 5.4 min on 16 vCPUs (AMD EPYC).", "Our DFT code, r²SCAN DFPT Γ-point phonons with their ground state (28 atoms, 3×3×3 k-mesh): 3.0 min on one H100 GPU.", "pydefect, finite-size charge corrections, 12 runs: 2 to 3 s each on 4 vCPUs (AMD EPYC), summing to 29 s.", "Its runs, timed or not, include those on the perfect crystal, and the semilocal search for the defect's structures."]}}